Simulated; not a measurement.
{"formula": "AgCu4F7", "space_group": "Imm2", "property": "refractive index and optical absorption", "method": {"name": "r²SCAN by independent particles, moved to HSE06's gap, without excitons, local fields, phonons or spin–orbit coupling", "program": "dft", "known_error": "We have no test on magnets, and in our tests on 54 other crystals with direct gaps over 1.2 eV, it missed the refractive index measured below the gap by 3% on average."}, "notes": ["The onsets share the error of HSE06's gap. In our tests on 44 magnetic insulators of 3d metals, HSE06 missed the measured gap, mostly an edge of absorption, by 0.7 eV on average, and was usually too wide.", "The remaining notes are on the crystal's structure and ground state.", "r²SCAN can choose the wrong magnetic order, or give one to a crystal that really has none."], "caution": "Some of these results are doubtful; see the notes after them.", "structure": {"cell": {"a": 3.83, "b": 16.281, "c": 4.805}, "sites": [["Ag", "2a", 0, 0, 0], ["Cu", "4d", 0, 0.2419, 0.4811], ["Cu", "4d", 0, 0.4244, 0.1596], ["F", "2b", 0, 0.5, 0.8542], ["F", "4d", 0, 0.1274, 0.4996], ["F", "4d", 0, 0.2575, -0.0161], ["F", "4d", 0, 0.3579, 0.4765]], "relaxed_in": "r²SCAN", "starting_structure": "a calculated one from the Alexandria database"}, "values": {"refractive_index_at_long_wavelengths": 2.35, "electronic_permittivity": 5.62, "refractive_index_at_589_nm": 1.84, "refractive_index_at_589_nm_by_polarisation": {"along a": 2.27, "along b": 1.38, "along c": 1.85}, "birefringence_at_long_wavelengths": 0.798, "birefringence_at_589_nm": 0.891, "abbe_number": null, "onset_of_direct_absorption_at_1_per_μm_eV": 1.59, "onset_above_band_gap_eV": 0.1, "onset_of_direct_absorption_at_10_per_μm_eV": 1.59, "direct_absorption_at_589_nm_per_μm": 7.9, "efficiency_of_an_ideal_solar_cell_0.5_μm_thick_by_direct_absorption_percent": 27.3}, "ground_state": {"method": "r²SCAN", "program": "dft", "energy_above_hull_meV_per_atom": 120, "magnetic_order": "antiferromagnetic"}, "notes_on_the_results": {"notes": ["Every transition is moved up by 1.13 eV, which makes the least direct gap 1.59 eV, as in HSE06. The band gap in HSE06 is 1.50 eV, and without phonons nothing is absorbed between the two.", "The transition across r²SCAN's least direct gap is weak: its Kane energy 2|p|²/m is 0.06 eV, as a mean over polarisations (0.15 along a, 0.00 along b and 0.03 along c). No transition at that point up to 3.0 eV higher has a mean Kane energy of 1 eV. But absorption is strong just above that gap, so the transition across the least direct gap doesn't describe the edge.", "Up to 9 eV, the mean ε₂, smoothed by 0.1 eV, has peaks of 15 at 1.7 eV, 3.0 at 3.0 eV and 3.7 at 3.8 eV.", "Light of 589 nm lies above the direct gap, so the index there is the real part of a complex one, which we haven't tested and which can change fast with the wavelength. The mean index rises by 1.3150 from 656 to 486 nm, for an Abbe number of 0.7, which doesn't count, since the crystal absorbs at or near those wavelengths.", "The mean indices, the absorption, its onsets and the efficiency are from n and k averaged over the three principal polarisations, whose permittivities are the eigenvalues of the complex tensor. The electronic permittivity is the mean of those eigenvalues in the static limit, and so needn't be the mean index squared. At 589 nm the three polarisations have indices of 1.38, 1.86 and 2.27, and coefficients 4πk/λ of 15, 2.5 and 6.1 per μm. Where the polarisations differ much, a real film or powder can be far from their mean, depending on its grains' size and orientation.", "Sunlight (AM1.5G) offers 29.1 mA/cm² above the band gap of 1.50 eV, of which a film 500 nm thick on a mirror, with no reflection at its front, absorbs 24.8 by direct transitions. With only the radiative loss of a perfect absorber with that gap, a film's efficiency would be 27.3%. That is as uncertain as the absorption near the edge.", "At photon energies where a polarisation has a negative ε₁ and an ε₂ under 0.05, it reflects light and hardly absorbs it, so its k counts as zero in the absorption, the onsets and the efficiency.", "The shift exceeds the gap that it corrects, so the strength of the absorption near the edge is uncertain. Where that absorption is strong, the index is uncertain too, even at long wavelengths. In a magnet one shift for all transitions is crude, and those within an ion's own shell, which colour many such crystals, are missing. Its magnetic order, with its orbitals, has less symmetry than the given structure, and so adds to any difference between polarisations. Domains, or warmth, would average that part out.", "The order of its spins splits polarisations that the given structure makes alike, so the spread of the onsets is unsure, and the birefringence may owe something to that order.", "The remaining notes are on the crystal's structure and ground state.", "Against the structure on which the magnetic orders were first compared, the lowest one's relaxation strains the crystal by up to 1.5% and shifts atoms by up to 0.07 Å.", "Without a U, the gap in r²SCAN of a compound with moments on an open d shell can be several times too narrow."]}, "run_times": {"this_property": ["HSE06 single point with band energies (24 atoms, 36 k-points, bands at 6 k-points, spin-polarised): 3.0 min on 16 vCPUs (AMD EPYC).", "r²SCAN single point with independent-particle optics (24 atoms, 400 k-points, 100-point k-mesh for the optics, 211 bands, k·p interpolation between the k-points, spin-polarised): 3.6 min on 16 vCPUs (AMD EPYC).", "r²SCAN single point with independent-particle optics (24 atoms, 400 k-points, 1 k-point for the optics, 28 empty bands, spin-polarised): 6.0 min on 16 vCPUs (AMD EPYC).", "Together these used 3.4 vCPU-hours."]}}